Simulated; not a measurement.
{"formula": "PdAsS", "space_group": "Pca2_1", "property": "electric field gradients and quadrupole couplings", "method": {"name": "r²SCAN", "program": "dft", "known_error": "In our tests on 74 crystals, 83 quadrupole couplings of various elements lay typically 10% from the measured ones, and within 25% four times in five, though small ones can be far off."}, "notes": ["The gradients are for atoms at rest. Vzz is the tensor's principal value of largest size. A coupling is the size of eQVzz/h, for the isotope's tabulated quadrupole moment Q (Stone, IAEA, INDC(NDS)-0833, 2021)."], "caution": "Some of these results are doubtful; see the notes after them.", "structure": {"cell": {"a": 5.995, "b": 5.987, "c": 5.994}, "sites": [["Pd", "4a", -0.001, 0.2492, 0], ["As", "4a", 0.1111, 0.6366, 0.1129], ["S", "4a", 0.106, 0.1419, 0.3966]], "relaxed_in": "r²SCAN", "starting_structure": "a calculated one from the Alexandria database"}, "values": {"sites": {"Pd": {"Vzz_1e21_V_per_m2": null}, "As": {"Vzz_1e21_V_per_m2": 13.7, "asymmetry": 0.16, "Vzz_axis": "towards a neighbouring S", "isotope": "75As", "quadrupole_coupling_size_MHz": 103, "highest_NQR_line_MHz": 51.9}, "S": {"Vzz_1e21_V_per_m2": 7.37, "asymmetry": 0.23, "isotope": "33S", "quadrupole_coupling_size_MHz": 12.4, "highest_NQR_line_MHz": 6.24}}}, "ground_state": {"method": "r²SCAN", "program": "dft", "energy_above_hull_meV_per_atom": 12, "magnetic_order": "none"}, "notes_on_the_results": {"notes": ["In 10²¹ V/m², Vzz comes out as +0.91 (asymmetry 0.91) at Pd. That isn't given as a value, since it's what is left of large parts that cancel, on which our codes have disagreed.", "By Löwdin's projections, As's p orbital along the axis of Vzz holds 0.86 electrons, and the two across it 1.15 each on average. These counts move charge from anions to cations, so they compare only between sites with like neighbours, and to about 0.03 electron. In our tests such counts followed large changes of a gradient, but not always those of about 10%.", "At S, a coarser mesh of k-points may change the gradient by up to a quarter, or by 0.04 × 10²¹ V/m² where it is small.", "Where the asymmetry is near 1, Vzz's sign and axis say little.", "The remaining notes are on the crystal's structure and ground state.", "The crystal lies 12 meV per atom above another structure of this formula, a measured one (COD 9012262) in space group P2_13."]}, "run_times": {"this_property": ["r²SCAN single point with electric field gradients, 2 runs (12 atoms): 10 s (432 k-points) and 24 s (896 k-points) on 16 vCPUs (AMD EPYC).", "r²SCAN single point (12 atoms, 432 k-points): 34 s on 16 vCPUs (Intel Xeon).", "Together these used 18 vCPU-minutes."]}}